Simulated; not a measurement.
{"material": "amorphous SiO₂/largely crystalline HfO₂ with an oxide layer of 75% La and 25% Mg", "family": "dipole layers between amorphous silica and largely crystalline hafnia", "design": {"dopant": "La", "codopant": "Mg", "share": 25}, "added_cations_1e14_per_cm2": {"La": 5.44, "Mg": 1.81}, "method": "Learned potentials made this structure. NEP89 quenched the two films, and PET-MAD relaxed them, and then, with every mass set to 25 u, melted the middle of the stack at 5000 K, held it at 3200 K for 4.5 ps, cooled it to 1400 K in 9 ps and then to 100 K, and relaxed it. r²SCAN at 500 eV (PAW, Γ point, dipole correction) then relaxed it for up to 12 steps, towards 0.12 eV/Å. Atoms tagged 0 stayed where the potentials put them, and those tagged 2 moved as one body. The undoped stacks' and crystalline oxides' values were calculated beforehand in the DFT code, with the same PAW files. A threshold shift is the vacuum step of a blank, which is the same stack with a layer of HfO₂, less this stack's.", "check_against_measurements": "This method missed its check: for six elements, differences between mean shifts were 0.32 V off, where 0.25 was allowed and predicting no change gives 0.44. That supports a large change's direction, and not its size. The other quantities are unchecked.", "limits": "There is no silicon channel, gate metal or fixed charge, and the layer was put at the interface by hand. The potentials have no explicit long-range electrostatics. PET-MAD's energies favour large dipoles more than r²SCAN's do, so it probably exaggerates differences between layers. The slab's free faces can set its gap. The melt's height is fixed by an assumed volume for each oxide, which the added thickness mostly repeats.", "note": "This is one small glass. Its step scatters from glass to glass by 0.6 to 1.2 V, depending on the layer, so only the mean of many is a prediction. A state's shares are as the DFT code divides it among the atoms, and another division would give other shares.", "zero_of_the_shifts": "The blank only adds HfO₂ to HfO₂, which should shift nothing, yet its vacuum step lies 0.26 ± 0.05 V from that of the stack with no layer, for an unknown cause. So the zero of these shifts is unsure by about that much, and those from the blank were mostly more negative than the measured ones.", "threshold_shift_of_all_cells_V": {"mean": -0.544, "standard_error": 0.069, "cells": 126, "mean_from_the_stack_with_no_layer": -0.279}, "r2SCAN": {"vacuum_step_hafnia_less_silica_eV": -1.846, "slab_gap_eV": 3.912, "highest_filled_state_shares": {"O": 0.94, "Si": 0.04, "Hf": 0.0, "La": 0.01, "Mg": 0.01}, "lowest_empty_state_shares": {"O": 0.39, "Si": 0.0, "Hf": 0.6, "La": 0.0, "Mg": 0.0}, "threshold_shift_V": 0.151, "largest_force_left_eV_per_angstrom": 0.095, "dopants": {"La": {"effective_coordination_number": 5.69, "oxygen_bond_angstrom": 2.446, "share_of_its_oxygens_on_Si": 0.48, "share_of_its_oxygens_on_Hf": 0.68}, "Mg": {"effective_coordination_number": 4.15, "oxygen_bond_angstrom": 2.026, "share_of_its_oxygens_on_Si": 0.78, "share_of_its_oxygens_on_Hf": 0.22}}, "Si_O_Si_bridges": 40, "oxygens_on_one_Si": 16, "O_O_bonds": 0}, "structure_from_the_learned_potentials": {"cell_angstrom": [10.5, 10.5, 29.0], "elements": "O O O O O Si Si O O O O O O O Si O O Si O O O Si Si Si Si O O Si O O O Si O Si O O O O O O O Si O O O Si O Si O O Si Si O O Si O Si O O Si Si O O O Si O Si O O Si O Si O O O O Hf Hf O Hf Hf O O O O O O O O Hf O O Hf Hf O Hf O Hf Hf O O O Hf O Hf Hf O Hf O Hf O O O O Hf O Hf Hf O Hf O Hf O Hf O O O O O O O O O O O O O O O Hf Hf Hf O O O La O O O O Mg O La O O La O O O La La Mg La", "tags": "0001000011000001111000010111010011111001001001101011111011010011100111102112122122111112222121222111112112221121221212221112111222121122212121121111111111111111111", "positions_angstrom": [[8.595, 2.858, 5.115], [7.49, 2.323, 7.425], [4.572, 2.184, 7.71], [5.131, 9.054, 12.896], [8.938, 7.068, 8.367], [7.246, 3.088, 6.016], [4.482, 1.883, 6.12], [7.182, 4.684, 6.299], [7.788, 3.354, 11.834], [5.326, 0.027, 8.967], [0.291, 10.341, 7.78], [3.583, 8.041, 5.663], [9.866, 8.601, 6.073], [5.073, 6.066, 6.227], [10.054, 2.414, 5.717], [10.046, 4.508, 11.437], [1.952, 5.147, 11.974], [4.634, 1.515, 9.141], [3.175, 0.83, 9.54], [5.875, 2.416, 5.436], [7.478, 7.368, 6.265], [3.532, 6.531, 6.267], [8.811, 2.454, 8.347], [3.793, 8.64, 12.049], [6.568, 6.095, 6.802], [8.665, 3.706, 9.325], [9.434, 9.486, 10.31], [4.549, 2.912, 11.679], [2.935, 6.519, 7.788], [3.493, 5.201, 9.88], [10.207, 0.818, 5.379], [3.209, 9.513, 6.251], [2.48, 9.473, 12.578], [1.152, 3.628, 15.262], [2.185, 2.947, 14.188], [3.167, 2.137, 11.807], [9.076, 1.174, 9.249], [2.65, 5.409, 5.454], [6.499, 6.269, 8.423], [5.157, 2.61, 10.21], [4.184, 0.282, 5.875], [2.167, 3.931, 5.994], [0.994, 5.635, 9.538], [8.343, 9.506, 7.892], [10.048, 2.59, 7.327], [7.667, 6.813, 9.409], [5.612, 2.365, 12.801], [9.527, 10.202, 8.789], [7.922, 5.76, 10.604], [0.786, 3.398, 5.291], [3.426, 5.54, 11.476], [9.131, 8.077, 16.427], [0.255, 7.1, 11.681], [3.829, 8.825, 10.422], [0.638, 5.659, 11.151], [2.064, 4.099, 7.629], [3.832, 9.852, 9.204], [6.979, 4.151, 14.244], [1.741, 9.798, 5.655], [8.584, 4.299, 10.814], [8.673, 8.107, 7.097], [3.147, 9.31, 7.853], [10.063, 3.743, 14.899], [3.772, 6.985, 12.125], [7.876, 9.293, 11.068], [3.262, 2.797, 5.59], [2.335, 5.307, 8.7], [7.169, 8.157, 10.134], [7.045, 0.111, 11.281], [7.157, 2.903, 13.254], [10.299, 8.258, 17.568], [0.245, 10.005, 6.189], [4.001, 2.688, 23.818], [2.159, 1.224, 18.998], [5.3, 7.899, 18.234], [1.56, 2.687, 23.879], [9.01, 0.962, 19.691], [2.709, 4.436, 23.453], [9.209, 7.936, 21.864], [1.367, 9.787, 18.414], [0.121, 6.186, 22.354], [9.25, 9.691, 23.814], [7.772, 2.705, 19.474], [2.419, 8.052, 18.122], [4.839, 4.748, 17.932], [4.939, 0.749, 18.126], [2.686, 6.21, 19.86], [9.249, 2.691, 23.817], [6.808, 2.688, 23.872], [2.708, 0.936, 23.452], [6.489, 0.939, 22.053], [8.991, 6.635, 15.722], [7.955, 4.438, 23.446], [3.922, 4.609, 19.768], [1.56, 9.685, 23.877], [0.122, 2.688, 22.348], [9.212, 0.944, 21.861], [0.907, 2.649, 18.355], [3.883, 0.775, 19.856], [7.757, 5.873, 19.066], [2.325, 3.948, 18.734], [10.178, 0.861, 18.04], [2.708, 7.935, 23.454], [7.683, 8.237, 17.251], [4.106, 0.56, 16.141], [5.37, 6.189, 22.344], [6.485, 4.439, 22.055], [7.956, 7.937, 23.446], [2.662, 9.591, 20.014], [2.316, 1.116, 13.266], [3.961, 0.939, 21.867], [9.144, 9.216, 15.264], [6.809, 6.189, 23.87], [4.002, 9.691, 23.824], [6.247, 6.121, 17.728], [3.96, 7.942, 21.867], [3.8, 7.889, 19.696], [7.958, 0.939, 23.444], [1.237, 0.937, 22.063], [0.124, 9.686, 22.348], [10.269, 6.063, 20.159], [9.018, 4.427, 19.704], [4.885, 2.687, 20.034], [5.371, 2.688, 22.345], [10.094, 4.248, 18.053], [8.185, 8.655, 12.569], [10.327, 2.661, 20.191], [1.235, 4.439, 22.067], [1.562, 6.186, 23.885], [4.004, 6.189, 23.821], [10.382, 9.801, 20.13], [6.809, 9.689, 23.872], [5.186, 9.667, 20.155], [1.991, 4.91, 15.845], [9.206, 4.444, 21.862], [3.958, 4.442, 21.864], [9.25, 6.188, 23.826], [7.707, 9.974, 19.493], [1.237, 7.932, 22.065], [6.309, 9.713, 18.058], [5.37, 9.689, 22.349], [6.338, 2.627, 17.889], [7.203, 4.182, 17.009], [6.486, 7.939, 22.055], [7.674, 1.52, 13.918], [9.442, 1.205, 15.534], [2.371, 10.382, 16.732], [5.589, 9.693, 16.036], [3.981, 0.697, 14.191], [5.201, 6.188, 20.222], [5.989, 0.394, 12.84], [4.864, 2.488, 16.299], [1.291, 6.056, 17.949], [1.039, 2.413, 16.383], [4.472, 4.481, 12.158], [6.661, 8.148, 14.554], [7.397, 1.058, 17.306], [0.446, 0.569, 13.755], [5.809, 6.355, 15.743], [4.526, 4.38, 15.18], [8.849, 7.914, 19.632], [8.463, 4.735, 15.507], [10.465, 8.87, 12.956]]}, "structure_after_r2SCAN": {"cell_angstrom": [10.5, 10.5, 29.0], "elements": "O O O O O Si Si O O O O O O O Si O O Si O O O Si Si Si Si O O Si O O O Si O Si O O O O O O O Si O O O Si O Si O O Si Si O O Si O Si O O Si Si O O O Si O Si O O Si O Si O O O O Hf Hf O Hf Hf O O O O O O O O Hf O O Hf Hf O Hf O Hf Hf O O O Hf O Hf Hf O Hf O Hf O O O O Hf O Hf Hf O Hf O Hf O Hf O O O O O O O O O O O O O O O Hf Hf Hf O O O La O O O O Mg O La O O La O O O La La Mg La", "tags": "0001000011000001111000010111010011111001001001101011111011010011100111102112122122111112222121222111112112221121221212221112111222121122212121121111111111111111111", "positions_angstrom": [[8.595, 2.858, 5.115], [7.49, 2.323, 7.425], [4.572, 2.184, 7.71], [5.407, 8.728, 12.804], [8.938, 7.068, 8.367], [7.246, 3.088, 6.016], [4.482, 1.883, 6.12], [7.182, 4.684, 6.299], [7.947, 3.168, 11.653], [5.485, -0.069, 8.742], [0.291, 10.341, 7.78], [3.583, 8.041, 5.663], [9.866, 8.601, 6.073], [5.073, 6.066, 6.227], [10.054, 2.414, 5.717], [10.127, 4.433, 11.45], [2.121, 4.875, 11.917], [4.828, 1.412, 9.074], [3.422, 0.704, 9.6], [5.875, 2.416, 5.436], [7.478, 7.368, 6.265], [3.532, 6.531, 6.267], [8.811, 2.454, 8.347], [4.068, 8.435, 11.923], [6.568, 6.095, 6.802], [8.764, 3.768, 9.24], [9.497, 9.46, 10.285], [4.869, 2.781, 11.595], [2.935, 6.519, 7.788], [3.554, 5.072, 9.784], [10.207, 0.818, 5.379], [3.209, 9.513, 6.251], [2.799, 9.354, 12.428], [1.63, 3.357, 15.137], [2.745, 2.752, 14.103], [3.488, 2.007, 11.718], [9.056, 1.17, 9.254], [2.65, 5.409, 5.454], [6.499, 6.269, 8.423], [5.475, 2.456, 10.132], [4.184, 0.282, 5.875], [2.167, 3.931, 5.994], [1.044, 5.64, 9.595], [8.343, 9.506, 7.892], [10.048, 2.59, 7.327], [7.69, 6.766, 9.409], [5.87, 2.284, 12.802], [9.527, 10.202, 8.789], [7.981, 5.714, 10.611], [0.786, 3.398, 5.291], [3.568, 5.345, 11.385], [9.651, 7.793, 16.203], [0.494, 6.93, 11.852], [4.142, 8.66, 10.299], [0.792, 5.516, 11.22], [2.064, 4.099, 7.629], [4.025, 9.745, 9.136], [7.411, 3.99, 14.101], [1.741, 9.798, 5.655], [8.692, 4.263, 10.759], [8.673, 8.107, 7.097], [3.147, 9.31, 7.853], [10.554, 3.481, 14.758], [3.853, 6.808, 12.001], [7.951, 9.246, 11.058], [3.262, 2.797, 5.59], [2.335, 5.307, 8.7], [7.225, 8.101, 10.163], [7.083, 0.037, 11.259], [7.473, 2.719, 13.13], [10.836, 7.877, 17.358], [0.245, 10.005, 6.189], [4.591, 2.286, 23.615], [2.726, 0.839, 18.784], [5.864, 7.547, 18.057], [2.149, 2.286, 23.676], [9.576, 0.586, 19.513], [3.298, 4.035, 23.25], [9.799, 7.535, 21.661], [1.924, 9.413, 18.211], [0.71, 5.784, 22.151], [9.839, 9.29, 23.612], [8.345, 2.315, 19.304], [2.99, 7.688, 17.936], [5.424, 4.282, 17.777], [5.462, 0.356, 17.932], [3.266, 5.834, 19.691], [9.839, 2.289, 23.614], [7.397, 2.287, 23.669], [3.298, 0.535, 23.249], [7.078, 0.538, 21.851], [9.432, 6.384, 15.456], [8.544, 4.037, 23.243], [4.463, 4.209, 19.582], [2.149, 9.283, 23.674], [0.712, 2.287, 22.146], [9.801, 0.543, 21.658], [1.467, 2.268, 18.169], [4.436, 0.384, 19.66], [8.337, 5.508, 18.887], [2.882, 3.57, 18.548], [10.716, 0.498, 17.851], [3.298, 7.534, 23.252], [8.23, 7.937, 17.068], [4.619, 0.209, 15.978], [5.96, 5.787, 22.141], [7.074, 4.037, 21.852], [8.545, 7.536, 23.244], [3.223, 9.216, 19.824], [2.729, 0.92, 13.15], [4.551, 0.538, 21.664], [9.722, 9.002, 15.12], [7.398, 5.788, 23.667], [4.591, 9.29, 23.621], [6.757, 5.735, 17.627], [4.55, 7.541, 21.664], [4.358, 7.523, 19.497], [8.548, 0.538, 23.241], [1.826, 0.536, 21.86], [0.714, 9.285, 22.145], [10.839, 5.669, 19.968], [9.57, 4.04, 19.508], [5.465, 2.293, 19.84], [5.96, 2.287, 22.142], [10.646, 3.858, 17.874], [8.37, 8.62, 12.526], [10.91, 2.271, 20.006], [1.824, 4.038, 21.864], [2.151, 5.784, 23.682], [4.594, 5.787, 23.618], [10.957, 9.415, 19.932], [7.399, 9.288, 23.669], [5.751, 9.29, 19.973], [2.444, 4.629, 15.764], [9.796, 4.043, 21.659], [4.547, 4.041, 21.662], [9.839, 5.786, 23.623], [8.27, 9.613, 19.303], [1.826, 7.531, 21.863], [6.874, 9.366, 17.864], [5.96, 9.288, 22.146], [6.859, 2.294, 17.727], [7.794, 3.804, 16.862], [7.076, 7.538, 21.852], [8.009, 1.353, 13.796], [9.838, 1.009, 15.416], [2.88, 10.005, 16.51], [6.106, 9.366, 15.82], [4.43, 0.435, 14.036], [5.79, 5.78, 19.983], [6.177, 0.206, 12.927], [5.408, 2.118, 16.135], [1.804, 5.705, 17.825], [1.538, 2.087, 16.195], [4.727, 4.365, 11.998], [7.011, 7.748, 14.367], [7.906, 0.712, 17.117], [0.837, 0.51, 13.605], [6.238, 5.984, 15.673], [4.949, 4.031, 15.062], [9.413, 7.55, 19.422], [8.946, 4.491, 15.304], [10.718, 8.893, 12.746]]}, "run_times": ["melt and quench of 2 cells with the learned potential PET-MAD, 64 runs (163 atoms): 2,056 to 5,463 s each on 4 vCPUs (AMD EPYC, Intel Xeon).", "r²SCAN relaxation, 126 runs (163 atoms): 130 to 1,142 s each on 16 vCPUs (AMD EPYC, Intel Xeon).", "HSE06 single point, 4 runs (163 atoms): 418 to 1,018 s each on 16 vCPUs (AMD EPYC, Intel Xeon)."]}